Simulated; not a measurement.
{"formula": "Sr2CuZnO2Se2", "space_group": "P3m1", "property": "magnetic ground state among collinear orders", "method": {"name": "r²SCAN", "program": "dft", "known_error": "On metals with no moment on V to Ni or in an f shell in our tests, it told rightly whether a magnet has a net moment or is an antiferromagnet in 4 of 7, gave moments to 7 of 18 that have no magnetic order, and made weak magnets' moments several times too large. Its competing phases and elements may have used one too. Put on one zero, their energies agreed within 0.13 meV per atom in nine of ten, but about one magnetic run in fifty ended in another state."}, "notes": ["The moments are spins alone, and a site's is that within a sphere whose radius is about 0.4 of its atom's shortest bond.", "A label such as O1 counts that element's sites, in the structure's order.", "r²SCAN binds monovalent Cu in oxides too weakly against divalent Cu and the metal, by about 0.1 eV for each Cu atom in our test against measurement. So it makes Cu₂O unstable against CuO and Cu, though the real one is stable."], "caution": "Some of these results are doubtful; see the notes after them.", "values": {"magnetic_order": "ferromagnetic", "kind_of_order_is_decided_in_this_method": false, "net_moment_μB_per_formula_unit": 0.64, "magnetisation_T": 0.046, "site_moments_μB": {"Cu": 0.3, "O1": 0.13, "Se1": 0.1}, "spin_polarisation_at_fermi_level_percent": -46, "list_of_orders": [{"order": "spins opposed in none of the Cu–Cu pairs at 4.00 Å and all at 11.68 Å", "energy_meV_per_magnetic_atom": -0.1}, {"order": "spins opposed in none of the Cu–Cu pairs at 4.00 Å and half at 11.68 Å", "energy_meV_per_magnetic_atom": 0.0}, {"order": "parallel spins", "energy_meV_per_magnetic_atom": 0}, {"order": "spins opposed in 2/3 of the Cu–Cu pairs at 4.00 Å and all at 11.68 Å (0.2 μB on Cu)", "energy_meV_per_magnetic_atom": 3.8}]}, "structure": {"cell": {"a": 4.001, "c": 11.68}, "sites": [["Sr", "1a", 0, 0, 0], ["Sr", "1b", "1/3", "2/3", 0.4915], ["Cu", "1c", "2/3", "1/3", 0.219], ["Zn", "1c", "2/3", "1/3", 0.7139], ["O", "1c", "2/3", "1/3", 0.057], ["O", "1c", "2/3", "1/3", 0.5519], ["Se", "1a", 0, 0, 0.2851], ["Se", "1b", "1/3", "2/3", 0.7942]], "relaxed_in": "r²SCAN", "starting_structure": "a calculated one from the Open Quantum Materials Database"}, "ground_state": {"method": "r²SCAN", "program": "dft", "energy_above_hull_meV_per_atom": 53}, "notes_on_the_results": {"notes": ["By their coarse meshes of k-points, the list's energies can be several meV off.", "The polarisation is averaged over about 0.1 eV, and is negative since it favours the minority spin.", "The magnetic order is undecided, since the lowest states are too close to rank with confidence. One of them has opposed spins and no net moment, and the values are for another. DFT often gives a metal weak moments that the real one lacks, so this one's may not be real.", "This is the lowest state found from ten collinear starts. The list's distances and energies, per Cu, are from rougher runs with fewer k-points, on the structure relaxed from parallel spins. With the full k-points, and relaxed only where that promised a gain, the best other state lies within 0.1 meV per Cu of it. The list leaves out further states, from +3.9 up."]}}